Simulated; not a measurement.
{"formula": "UV2Se6", "space_group": "C2/m", "property": "orbital make-up of the electronic states", "method": {"name": "r²SCAN+rVV10, with Löwdin's projections of the states", "program": "our DFT code", "known_error": "In our tests on 61 crystals, our DFT code and VASP agreed within 0.05 eV on a centre and 1 point on a share nine times in ten, but another choice of orbitals often changes a share by 10 to 60% of itself, and typically moves a centre by 0.1 eV, or by 0.3 for an early metal's d and 0.7 for a metal's p."}, "notes": ["Our DFT code projects the states on free atoms' orbitals, made orthogonal by Löwdin's method, and our own script averages over energy, so counts and shares are approximate.", "A shell's centre is the mean energy of the middle 80% of its filled states, over all its element's atoms, and its marks are the means around their 10% and 90% points. Its count includes its share of the bonds, so a formally empty shell has one too.", "Energies are from the Fermi level, and states are counted down to −12 eV, or −17 for U 6d, V 3d and Se 4p. A shell may have gaps between its marks, so its centre is a mean and needn't be a level. Weight in a distant band can pull a mark far out, and the centre too.", "In reality the 5f states of U are much changed by spin–orbit coupling and by correlation, which are left out, so their figures are only a rough guide.", "Densities of states are of both spins, and are converged to about 5%, except beside narrow peaks and in dips. Those at the Fermi level are averaged over about 0.1 eV, so beside a steep edge they take in its tail.", "The rest of the states lies in shells that aren't named, such as most elements' outer s, or in no orbital, as between the atoms. Most metals' empty p shells aren't projected on, so their neighbours' counts and shares take in part of that weight.", "The d shell of U is wide enough to take in part of the neighbours' states, so its weight in the filled states and at the Fermi level can be too high.", "These states are calculated without spin–orbit coupling, which would split Se 4p.", "The remaining notes are on the crystal's structure and ground state.", "A partly filled 5f shell has several states in r²SCAN, and a calculation can end in one that is up to 0.1 eV per atom above the lowest, with another gap and another ranking of the magnetic orders.", "The ground state's moments on uranium are the spins alone, without the orbital moments that spin–orbit coupling brings. The real moments on uranium, and their order, may be quite different, or they may vanish.", "r²SCAN puts the filled 5f levels of uranium too high and the empty ones too low, which can close a gap, and then makes its magnetic order unreliable.", "Without a U, r²SCAN+rVV10 can turn an insulating sulfide or selenide with moments into a metal, as r²SCAN did GaV₄S₈ in our tests, though most such metals had no gap in HSE06 either.", "r²SCAN+rVV10 can give a metal moments that are too large, or that the real one lacks, and can choose the wrong order."], "caution": "The crystal's structure or ground state is in some doubt; see the notes after the results.", "values": {"filled_shells": {"U 6d": {"electrons_per_atom": 2.7, "centre_eV": null, "lower_mark_eV": null, "upper_mark_eV": -1.5}, "U 5f": {"electrons_per_atom": 2.8, "centre_eV": -0.82, "lower_mark_eV": -2.3, "upper_mark_eV": -0.2}, "V 3d": {"electrons_per_atom": 3.7, "centre_eV": -1.8, "lower_mark_eV": -4.5, "upper_mark_eV": -0.2}, "Se 4p": {"electrons_per_atom": 4.4, "centre_eV": -2.47, "lower_mark_eV": -4.2, "upper_mark_eV": -0.9}}, "states_at_the_fermi_level_per_eV_per_atom": 0.56, "mean_states_per_eV_per_atom_in_ranges_from_the_fermi_level": {"−1.5 to 0 eV": 0.89, "−0.3 to 0 eV": 0.75, "0 to 0.3 eV": 0.27, "0 to 1.5 eV": 0.57}, "shares_at_the_fermi_level_percent": {"V 3d": 72, "Se 4p": 16, "U 5f": 9, "U 6d": 1, "the rest": 2}, "states_at_the_fermi_level_per_eV_per_atom_of_its_element": {"U 6d": 0.066, "U 5f": 0.45, "V 3d": 1.82, "Se 4p": 0.13}}, "structure": {"cell": {"a": 15.911, "b": 3.78, "c": 7.614, "beta": 106.12}, "sites": [["U", "2a", 0, 0, 0], ["V", "4i", 0.3211, 0, 0.6448], ["Se", "4i", 0.1778, 0, 0.1196], ["Se", "4i", 0.1648, 0, 0.5692], ["Se", "4i", 0.4945, 0, 0.7343]], "relaxed_in": "r²SCAN+rVV10", "starting_structure": "a calculated one from the Alexandria database"}, "ground_state": {"method": "r²SCAN+rVV10", "program": "our DFT code", "energy_above_hull_meV_per_atom": 88, "magnetic_order": "ferromagnetic", "kind_of_order_is_decided_in_this_method": false}, "notes_on_the_results": {"notes": ["Part of U 6d lies far down, among the s bands, which pull its lower mark down to −12.5 eV, and can pull its centre too, which comes out at −4.30 eV, so neither is given as a value.", "Within 1.5 eV of the Fermi level the density of states, per eV and atom and averaged over about 0.1 eV, is highest (1.77) at the upper end of that range. Within 1.5 eV of the Fermi level it is lowest (0.081) at +0.50 eV.", "The remaining notes are on the crystal's structure and ground state.", "The magnetic order is undecided, since the lowest states are too close to rank with confidence."]}, "run_times": {"this_property": ["Our DFT code, r²SCAN+rVV10 single point with density of states (9 atoms, 500 k-points, 2,916-point k-mesh for the density of states, spin-polarised): 4.9 min on 16 vCPUs (Intel Xeon)."]}}